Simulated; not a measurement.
{"material": "bilayer LuSe₃", "family": "van der Waals bilayers", "design": {"layer": "LuSe3"}, "joint": "bilayer LuSe₃", "method": "Two layers in vacuum, at 0 K, with their atoms and lattice relaxed in r²SCAN+rVV10 (PAW, 500 eV, and 700 eV for the lattice). They are also pressed up to 1.2 Å closer and relaxed again, and the lower minimum is kept. Stiffnesses are those between the layers' centres of mass, with each plane of atoms free to move as a whole, and that for shear is the mean of two directions. The parted layers keep the joint's lattice. Where a crystal has two unlike gaps that alternate, only one is calculated. Band gaps are found on a k-mesh, where any spin–orbit shift is r²SCAN's, and any shift to HSE06 is interpolated from a mesh that may be coarser. Energies and forces have no spin–orbit coupling or dipole correction. No other stacking, magnetic order or charge-density wave is sought.", "check_against_measurements": {"summary": "Against the shear modes of few-layer graphene, hBN and 18 stacks of chalcogenides, measured by Raman scattering or pump and probe, the mean shear stiffness was 38% off in a change between two of them, and it met the check's bar only without Bi₂Te₃ (Zhao et al., 2014), which had been set aside beforehand. It was too low in every case, and by 26 to 62% in the tellurides, among them MnBi₂Te₄ (Bartram et al., 2022), the only magnet or ternary, and one crystal's softer direction was threefold off (Froehlicher et al., 2017). Against breathing modes the normal stiffness was too low in 17 of 20 crystals, and most of its error is from Bi₂Te₃ and MnBi₂Te₄, whose measurements others contradict. The gap was 0.15 Å wider on average than 26 bulk crystals' (Crystallography Open Database), or 0.08 Å without the four whose outermost atoms are pnictogens. The work of separation missed its bar, and at 0.19 J/m² off in a change did no better than predicting none.", "properties": {"shear stiffness": {"bar": "met", "least_change_taken_as_resolved": "40%"}, "normal stiffness": {"bar": "missed, with an error in a change of 76% on all 20 crystals, against a bar of 28%, and 104% for predicting no change", "least_change_taken_as_resolved": "80%"}, "gap between the layers": {"bar": "missed, with an error in a change of 0.33 Å, against a bar of 0.15, and 0.64 for predicting no change", "least_change_taken_as_resolved": "0.35 Å"}}, "failed": {"work of separation": "an error in a change of 0.19 J/m², against a bar of 0.10 and 0.19 for predicting no change"}}, "start": "The layers began as they lie in a library's structure of the crystal, which a learned potential had relaxed. The library doesn't list that structure as measured. Their gap began at 4.19 Å. Once relaxed, they were pressed 1.2 Å closer and relaxed again, which led to the same energy, within 0.002 J/m².", "spins": "The calculation has no spin polarisation.", "k_mesh": [14, 14], "values": {"normal_stiffness_GPa_per_nm": 64.7, "breathing_mode_per_cm": 19.8, "breathing_mode_share_of_rigid_motion": 0.98, "shear_stiffness_GPa_per_nm": 15.1, "shear_modes_per_cm": [9.6, 9.6], "gap_between_outermost_nuclei_angstrom": 3.53, "nearest_atoms": "Se–Se", "nearest_distance_angstrom": 4.02, "work_of_separation_J_per_m2": 0.385, "rigid_pull_angstrom_and_J_per_m2": [[-0.3615, 0.0798], [-0.1815, 0.0164], [-0.0015, 0.0], [0.1785, 0.0107], [0.3585, 0.0358], [0.5385, 0.0672], [0.7185, 0.1002], [0.8985, 0.1319], [1.0785, 0.1609]], "one_layer_as_it_lies_in_the_joint": {"method": "r²SCAN+rVV10 without spin–orbit coupling", "band_gap_eV": 0}, "bilayer": {"method": "r²SCAN+rVV10 without spin–orbit coupling", "band_gap_eV": 0}}, "structure_before_relaxing": {"lattice_angstrom": [[3.9012, 0.0, 0.0], [0.0, 3.9029, 0.0], [0.0, 0.0, 37.8]], "symbols": ["Lu", "Se", "Se", "Lu", "Se", "Se", "Se", "Se", "Lu", "Se", "Se", "Lu", "Se", "Se", "Se", "Se"], "positions_angstrom": [[2.926, 1.951, 10.685], [0.975, 1.951, 8.379], [2.926, 1.951, 13.646], [0.975, 0.0, 14.497], [2.926, 0.0, 8.378], [0.975, 0.0, 11.537], [0.975, 1.951, 16.804], [2.926, 0.0, 16.804], [2.926, 0.0, 23.303], [0.975, 0.0, 20.996], [2.926, 0.0, 26.263], [0.975, 1.951, 27.115], [2.926, 1.951, 20.996], [0.975, 1.951, 24.154], [0.975, 0.0, 29.422], [2.926, 1.951, 29.421]], "layer": [0, 0, 0, 0, 0, 0, 0, 0, 1, 1, 1, 1, 1, 1, 1, 1]}, "structure": {"lattice_angstrom": [[3.8559, 0.0, 0.0], [0.0, 3.8554, 0.0], [0.0, 0.0, 34.56]], "symbols": ["Lu", "Se", "Se", "Lu", "Se", "Se", "Se", "Se", "Lu", "Se", "Se", "Lu", "Se", "Se", "Se", "Se"], "positions_angstrom": [[2.892, 1.928, 9.412], [0.964, 1.928, 7.086], [2.892, 1.928, 12.352], [0.964, 0.0, 13.19], [2.892, 0.0, 7.086], [0.964, 0.0, 10.247], [0.964, 1.928, 15.515], [2.892, 0.0, 15.516], [2.892, 0.0, 21.371], [0.964, 0.0, 19.046], [2.892, 0.0, 24.314], [0.964, 1.928, 25.149], [2.892, 1.928, 19.047], [0.964, 1.928, 22.209], [0.964, 0.0, 27.475], [2.892, 1.928, 27.475]], "layer": [0, 0, 0, 0, 0, 0, 0, 0, 1, 1, 1, 1, 1, 1, 1, 1]}, "run_times": ["r²SCAN+rVV10 relaxation of the lattice in the DFT code, 2 runs (16 atoms): 603 to 662 s each on 16 vCPUs (Intel Xeon).", "r²SCAN+rVV10 relaxation, 3 runs (8 to 16 atoms): 60 to 88 s each on 16 vCPUs (AMD EPYC, Intel Xeon).", "r²SCAN+rVV10 single points, 9 runs (16 atoms): 181 to 672 s each on 16 vCPUs (AMD EPYC, Intel Xeon).", "r²SCAN+rVV10 band edges, 2 runs (8 to 16 atoms): 15 to 35 s each on 16 vCPUs (AMD EPYC)."]}